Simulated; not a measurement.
{"formula": "LiSr2(CN2)Br3", "space_group": "Fd-3m", "property": "point defect", "of": {"defect": "Tm on Sr's site"}, "method": {"name": "HSE06 supercell at one k-point, with the atoms held where r²SCAN left them after a search in PBEsol, and corrected for its size, with the 4f electrons of Tm held in the core, as many as Tm³⁺ has", "program": "VASP 6.6.1, with our DFT code for the band gap and the permittivities, and pydefect 0.10.1 for the correction", "known_error": "This sort of defect wasn't checked systematically, but donors' levels deeper than 0.1 eV were 0.3 eV from measured ones on average, and anion vacancies' 0.5 eV; any level at which the 4f shell of Tm gains or loses an electron is missing, and so is any charge that needs one."}, "notes": ["This Tm has its usual valence at a charge of +1, so at −1 and −3 the last electrons may be trapped on the host's atoms beside it. Only the nearest neighbours are listed, so longer bonds may be left out.", "The remaining notes are on the crystal's structure and ground state.", "The gap in r²SCAN is typically 20 to 30% too narrow, by our tests."], "caution": "Some of these results are doubtful; see the notes after them.", "structure": {"origin_choice": 2, "cell": {"a": 14.632}, "sites": [["Li", "16c", 0, 0, 0], ["Sr", "32e", 0.2783, 0.2783, 0.2783], ["C", "16d", 0.5, 0.5, 0.5], ["N", "32e", 0.4517, 0.4517, 0.4517], ["Br", "48f", 0.3211, 0.125, 0.125]], "relaxed_in": "r²SCAN", "starting_structure": "a calculated one from the Materials Project"}, "values": {"host_band_gap_eV": 5.22, "stable_charges": null, "transition_levels": [{"charges": "+1/-1", "above_valence_band_eV": null, "below_conduction_band_eV": null}, {"charges": "-1/-3", "above_valence_band_eV": null, "below_conduction_band_eV": null}]}, "ground_state": {"method": "r²SCAN", "program": "our DFT code", "energy_above_hull_meV_per_atom": 0, "magnetic_order": "none"}, "notes_on_the_results": {"notes": ["Charges from +1 to −3 were calculated, in a supercell of 72 atoms whose images lie 10.3 Å apart. There, at one mean-value k-point, away from Γ, VASP relaxed 17 defect structures with PBEsol, and then, with r²SCAN, the best at each charge that the defect held. A relaxation stops, often at its first step in the second functional, once it is predicted to gain under 4 meV more in the first or 8 meV in the second, and that gain is counted. One that runs out of steps may have up to 50 meV left. The size correction (after Kumagai and Oba) uses a static permittivity of 12.5.", "VASP then ran HSE06 on five of the defect's structures and on the perfect cell, with the atoms held. Those are the states that were stable in r²SCAN or might become so, and the hybrid hasn't tested any other charge. The valence-band top is the perfect cell's highest level, moved by r²SCAN's step from its k-point to the true top, and the gap of 5.2 eV is HSE06's by our DFT code.", "As the Fermi level rises through the gap, the defect's charge seems to go from +1 to −1, then −3. (+1/−1) isn't settled: at a charge of 0, the study in r²SCAN, with self-interaction taken out, traps its electron, and the hybrid binds it less than that study does, and by under 0.6 eV if at all, on a structure from that study. Whatever that state's energy, the charges +1 and −1 cross 4.52 eV above the valence-band top and 0.71 eV below the conduction-band bottom, so the donor level is at least that deep. The charge of −1 may not be stable at all, since the state at a charge of 0 may lie lower. (−1/−3) isn't settled, and came out 5.19 eV above the valence-band top and 0.04 eV below the conduction-band bottom. It takes more than one electron at once (negative U), and there the charge −2 lies 0.28 eV higher.", "Counting from the valence-band top, the study from r²SCAN's energies, in the same gap, has (+1/0) at 3.88 eV; (0/−3) unsettled at 5.19 eV. That study's energy at a charge of 0 isn't plain r²SCAN's, whose self-interaction tends to spread a carrier. The trapped electron's energy is taken from its orbital, as calculated in the same structure without that carrier. Not all of that study's levels are settled.", "At a charge of +1, it has 3 N at 2.24 Å and 3 Br at 3.06 Å, where Sr had 3 N at 2.57 Å and 3 Br at 3.23 Å. At a charge of −1, it has 3 N at 2.16 to 2.36 Å, 1 C at 2.28 Å and 1 Br at 3.14 Å, where Sr had 3 N at 2.57 Å and 3 Br at 3.23 Å (of which 2 Br are now 3.65 Å away), and lies 0.7 Å off the site. At a charge of −3, it has 3 N at 2.13 to 2.39 Å, 1 C at 2.33 Å and 1 Br at 3.15 Å, where Sr had 3 N at 2.57 Å and 3 Br at 3.23 Å (of which 2 Br are now 3.49 to 4.17 Å away), and lies 0.9 Å off the site, and one Sr atom has moved 0.7 Å towards the defect's site.", "With self-interaction taken out, the study in r²SCAN traps an electron 1.35 eV from the conduction-band bottom, at a charge of 0. Methods can differ by half an eV or more on such a carrier, even on one structure.", "The 4f electrons of Tm are held in the core, so any band edge, level or trapping that they would bring is left out. That near the conduction-band bottom, and at so high a charge, (−1/−3) may not lie in the gap at all, given the error of the correction for the cell's size.", "These further numbers aren't settled. A state at a charge of 0 isn't counted, since a carrier is bound less than in r²SCAN with its self-interaction taken out. If it is counted, then by HSE06's own states, at +1, 0, −1, −2 and −3, the metastable (+1/0) lies 0.35 eV below the conduction-band bottom.", "HSE06 often makes so wide a gap too narrow, by a few tenths of an eV or, in the widest, by over 2 eV, so levels may lie further from one edge or both than is given, and one just inside the true gap may be missed."]}, "run_times": {"this_property": ["Our DFT code, r²SCAN single point (36 atoms, 16 k-points): 15 s on 4 vCPUs (Intel Xeon).", "Our DFT code, HSE06 single point (36 atoms, 2×2×2 k-mesh): 86 s on 16 vCPUs (Intel Xeon).", "Our DFT code, r²SCAN single point with band energies (36 atoms, 3×3×3 k-mesh, bands at 4 k-points): 48 s on 4 vCPUs (Intel Xeon).", "Our DFT code, r²SCAN DFPT Γ-point phonons, permittivity and Born charges with their ground state (36 atoms, 16 k-points, further k-points of its own for the field's response): 2.1 min on 16 vCPUs (Intel Xeon).", "pydefect, finite-size charge corrections, 28 runs: 1 to 4 s each on 4 vCPUs, summing to 67 s.", "Its runs, timed or not, include those on the perfect crystal, and the semilocal search for the defect's structures."]}}